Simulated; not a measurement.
{"formula": "RbNaCoI4", "space_group": "P2_1/m", "property": "magnetic ground state among collinear orders", "method": {"name": "r²SCAN+U+rVV10 (U = 2.3 eV on Co)", "program": "dft", "known_error": "On oxides and halides with a U in our tests, it told rightly whether a magnet has a net moment or is an antiferromagnet in 158 of 184, missed measured ordered moments by 0.3 μB on average, and gave an order to 10 of 11 that really have none. Its competing phases and elements may have used any of our builds. Put on one zero, their energies agreed within 0.13 meV per atom in nine of ten, but about one magnetic run in fifty ended in another state."}, "notes": ["The moments are spins alone, and a site's is that within a sphere whose radius is about 0.4 of its atom's shortest bond.", "A label such as I1 counts that element's sites, in the structure's order.", "The values with spin–orbit coupling rest on a further run, with no atom moved and the spins started along c. All the others leave it out.", "In our tests on five chlorides and bromides, the gap in r²SCAN with a U was up to 1.5 eV too narrow.", "With spin–orbit coupling a gap in r²SCAN+U+rVV10 is usually too narrow, so it needn't be nearer the real one than the gap without."], "caution": "Some of these results are doubtful; see the notes after them.", "values": {"magnetic_order": "antiferromagnetic", "kind_of_order_is_decided_in_this_method": true, "net_moment_μB_per_formula_unit": 0.0, "site_moments_μB": {"Co": [2.58, -2.58], "I1": [0.04, -0.04], "I2": [0.03, -0.03], "I3": [0.04, -0.04]}, "with_spin_orbit": {"sizes_of_spin_moments_μB": {"Co": 2.57}}, "without_it_on_the_same_k_points": {"sizes_of_spin_moments_μB": {"Co": 2.58}}, "list_of_orders": [{"order": "the ground state's order (spins opposed in half of the Co–Co pairs at 6.06 Å, half at 6.72 Å, half at 7.21 Å and all at 7.42 Å)", "energy_meV_per_magnetic_atom": -2.2}, {"order": "spins opposed in half of the Co–Co pairs at 6.06 Å, half at 6.72 Å, half at 7.21 Å and none at 7.42 Å", "energy_meV_per_magnetic_atom": -2.0}, {"order": "spins opposed in none of the Co–Co pairs at 6.06 Å, all at 6.72 Å, all at 7.21 Å and all at 7.42 Å", "energy_meV_per_magnetic_atom": -0.9}, {"order": "spins opposed in all of the Co–Co pairs at 6.06 Å, all at 6.72 Å, all at 7.21 Å and none at 7.42 Å", "energy_meV_per_magnetic_atom": -0.9}, {"order": "parallel spins", "energy_meV_per_magnetic_atom": 0}]}, "structure": {"cell": {"a": 7.419, "b": 7.995, "c": 9.608, "beta": 107.83}, "sites": [["Rb", "2e", 0.2318, 0.25, 0.0568], ["Na", "2e", 0.2324, 0.25, 0.5604], ["Co", "2e", 0.7834, 0.25, 0.6801], ["I", "2e", 0.5563, 0.25, 0.4153], ["I", "2e", 0.598, 0.25, 0.8714], ["I", "4f", 0.0148, -0.0042, 0.7247]], "relaxed_in": "r²SCAN+U+rVV10 (U = 2.3 eV on Co)", "starting_structure": "a calculated one from the Alexandria database"}, "ground_state": {"method": "r²SCAN+U+rVV10", "program": "dft", "energy_above_hull_meV_per_atom": 21}, "notes_on_the_results": {"notes": ["By their coarse meshes of k-points, the list's energies can be several meV off.", "Spins are opposed in half of the Co–Co pairs at 6.06 Å and in half at 6.72 Å. The spins form alternating (110) layers, 5.3 Å apart. With its spins parallel, the net moment is 3.00 μB per formula unit, which counts the spin outside the spheres too.", "This is the lowest state found from 11 collinear starts. The list's distances and energies, per Co, are from rougher runs with fewer k-points, on the structure relaxed from parallel spins. With the full k-points, and relaxed only where that promised a gain, this state lies 2.1 meV per Co below parallel spins. Relaxing this order promised next to no gain, so its structure is the one to which the parallel start relaxed. The list leaves out further states, from −0.8 up.", "The electrons with a U may settle in several states, and this is the lowest that a search found in this cell.", "The ground state's band edges weren't searched for again with spin–orbit coupling, so its gap with that may be too wide."]}}